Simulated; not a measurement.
{"formula": "BaSrHfS4", "space_group": "I4mm", "property": "effective masses", "method": {"name": "r²SCAN+rVV10 without spin–orbit coupling or phonons, as the bare bands' conductivity masses, averaged over each edge's carriers at 300 K", "program": "The DFT code and BoltzTraP2 26.3.1", "known_error": "In our tests against HSE06 with spin–orbit coupling, r²SCAN's mean masses were 8% off for the electrons of 12 semiconductors and 13% off for the holes of nine, which were mostly too light."}, "notes": ["A carrier's mass is the harmonic mean over directions.", "The distance to the next band is the least at one k-point, among the states within 0.1 eV of the edge.", "Values are capped at 50 mₑ. A heavier mass is only rough, and the interpolation's noise can make it far too light.", "Coordinates of k are in the reciprocal axes of the conventional cell."], "caution": "The crystal's structure or ground state is in some doubt; see the notes after the results.", "structure": {"cell": {"a": 4.899, "c": 15.404}, "sites": [["Ba", "2a", 0, 0, 0], ["Sr", "2a", 0, 0, 0.2834], ["Hf", "2a", 0, 0, 0.6419], ["S", "2a", 0, 0, 0.475], ["S", "2a", 0, 0, 0.806], ["S", "4b", 0, 0.5, 0.1449]], "relaxed_in": "r²SCAN+rVV10", "starting_structure": "a calculated one from the Alexandria database"}, "values": {"electron_mass_mₑ": 0.28, "electron_masses_by_direction_mₑ": {"in the ab plane": 0.19, "along c": "over 50"}, "electron_density_of_states_mass_mₑ": 0.9, "effective_density_of_conduction_states_at_300_K_per_cm3": 2.2e+19, "conduction_bottom_at": "Γ", "distance_to_the_next_conduction_band_eV": 0.99, "hole_mass_mₑ": 0.92, "hole_masses_by_direction_mₑ": {"in the ab plane": 1.5, "along c": 0.52}, "hole_density_of_states_mass_mₑ": 2.0, "effective_density_of_valence_states_at_300_K_per_cm3": 7.1e+19, "valence_top_at": "zone-boundary point k = (0.5, 0.5, 0)", "distance_to_the_next_valence_band_eV": 0.17}, "ground_state": {"method": "r²SCAN+rVV10", "program": "dft", "energy_above_hull_meV_per_atom": 72, "magnetic_order": "none"}, "notes_on_the_results": {"notes": ["Electrons, whose edge lies at Γ: 0.19 mₑ in the ab plane and 360 along c, with a harmonic mean of 0.28. Their density-of-states mass, with all bands and valleys, is 0.90 mₑ. At the edge's own wavevector, the next band lies 1.08 eV higher. Among the states within 0.1 eV of the edge, that vertical distance falls to about 0.99 eV.", "The remaining notes are on the crystal's structure and ground state.", "At its size, the gap in r²SCAN+rVV10 is typically 20 to 40% too narrow, by our tests, and can be under half the real one."]}, "run_times": {"this_property": ["r²SCAN+rVV10 single point with band energies, 2 runs (7 atoms, 75 k-points): 9 s (bands at 1 k-point) and 12 s (bands at 38 k-points) on 4 vCPUs (AMD EPYC).", "r²SCAN+rVV10 single point with band energies, 5 runs (7 atoms, 75 k-points): from 8 s (bands at 185 k-points) to 12 s (bands at 320 k-points) on 16 vCPUs (AMD EPYC), summing to 49 s.", "BoltzTraP2, band interpolation and Boltzmann transport (7 atoms, 4 bands, 678 irreducible k-points): 20 s on 4 vCPUs (AMD EPYC).", "Together these used 16 vCPU-minutes."]}}